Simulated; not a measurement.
{"formula": "KScGe2Br8", "space_group": "P-1", "property": "relaxed structure and formation energy", "method": {"name": "r²SCAN+rVV10", "program": "dft", "known_error": "On layered crystals in our tests, it missed measured formation enthalpies by 0.08 eV per atom and volumes by 1.9% on average. Its competing phases and elements may have used any of our builds. Put on one zero, their energies agreed within 0.13 meV per atom in nine of ten, but about one magnetic run in fifty ended in another state."}, "notes": ["The hull is built from a list of measured and predicted phases of these elements, in the same method. Most of those were relaxed by a learned potential and then loosely by DFT, which in a few left the potential's cell as it was.", "In our tests the cohesive energies of 22 transition metals missed by 0.4 eV per atom on average, and a compound carries its elements' errors in proportion.", "A label such as Br1 counts that element's sites, in the structure's order.", "Our list of phases has no other structure of this formula, so none was compared.", "The gap of a halide in r²SCAN+rVV10 is typically 25 to 35% too narrow, by our tests."], "structure": {"cell": {"a": 6.263, "b": 7.408, "c": 8.291, "alpha": 92.64, "beta": 102.32, "gamma": 96.61}, "sites": [["K", "1a", 0, 0, 0], ["Sc", "1b", 0, 0, 0.5], ["Ge", "2i", 0.473, 0.618, 0.251], ["Br", "2i", 0.1466, 0.7067, 0.3821], ["Br", "2i", 0.2229, 0.2195, 0.3462], ["Br", "2i", 0.2568, 0.6177, 0.9677], ["Br", "2i", 0.3496, 0.0493, 0.7612]], "relaxed_in": "r²SCAN+rVV10", "before_relaxation": {"source": "a calculated one from the Alexandria database", "space_group": "P-1", "cell": {"a": 6.507, "b": 7.706, "c": 8.923, "alpha": 97.54, "beta": 95.32, "gamma": 98.02}, "sites": [["K", "1a", 0, 0, 0], ["Sc", "1b", 0, 0, 0.5], ["Ge", "2i", 0.452, 0.6171, 0.2431], ["Br", "2i", 0.1494, 0.6992, 0.398], ["Br", "2i", 0.2193, 0.191, 0.3373], ["Br", "2i", 0.2798, 0.6455, 0.9908], ["Br", "2i", 0.3187, 0.0701, 0.7331]]}}, "values": {"formation_energy_eV_per_atom": -1.224, "energy_above_hull_meV_per_atom": 52, "cohesive_energy_eV_per_atom": 3.32, "band_gap_eV": 2.9, "gap_is_direct": false, "least_direct_gap_eV": 2.99, "density_g_per_cm3": 3.87, "volume_Å3_per_atom": 31.03, "magnetic_order": "none", "dimensions_of_bonding": 2, "is_polar": false, "nearest_neighbours_Å": {"Ge–Br": 2.45, "Sc–Br": 2.58, "K–Br": 3.19}, "neighbours": {"K": "8 Br (6 at 3.19 to 3.44 and 2 at 3.93 Å) [2 more Br at 4.20 Å]", "Sc": "6 Br (2 at 2.58, 2 at 2.68 and 2 at 2.71 Å) [ScBr₆ octahedron]", "Ge": "3 Br (1 at 2.45, 1 at 2.60 and 1 at 2.64 Å) [GeBr₃ trigonal pyramid]", "Br1": "1 Ge at 2.64 Å, 1 Sc at 2.68 Å (Ge–Br–Sc 140°) and 1 K at 3.93 Å", "Br2": "1 Sc at 2.58 Å and 1 K at 3.19 Å", "Br3": "1 Ge at 2.45 Å and 1 K at 3.44 Å", "Br4": "1 Ge at 2.60 Å, 1 Sc at 2.71 Å (Ge–Br–Sc 104°) and 1 K at 3.25 Å"}, "lowest_mixture_of_other_formulas": [{"formula": "KGeBr3", "space_group": "P2_1/m", "share_of_atoms": 0.417, "formation_energy_eV_per_atom": -1.161, "structure_is_from": "the Materials Project"}, {"formula": "ScBr3", "space_group": "R-3", "share_of_atoms": 0.333, "formation_energy_eV_per_atom": -1.954, "structure_is_by_analogy": true}, {"formula": "GeBr2", "space_group": "P2_1/c", "share_of_atoms": 0.25, "formation_energy_eV_per_atom": -0.563, "structure_is_from": "the Materials Project"}], "energy_above_that_mixture_meV_per_atom": 52}, "notes_on_the_results": {"notes": ["DFT reaches this structure both by itself and after a learned potential has taken the relaxation's first steps. No distortion of lower symmetry was looked for, except any that an order of spins or orbitals brings, so the crystal may be unstable against one.", "Through its 6 Br, Sc shares corners with 4 Ge. Through its 3 Br, Ge shares corners with 2 Sc. That count leaves out K.", "The strongest bonds, judged by their lengths, form layers, and the shortest contact between those is Ge–Br at 3.30 Å.", "The formation energy is relative to bcc K, hcp Sc (ferromagnetic in r²SCAN+rVV10, unlike the real metal; the moments lower that metal by about 40 meV per Sc atom), diamond Ge and solid Br₂.", "No moments survive from a start with parallel spins.", "The band gap is indirect, from Γ to the zone-boundary point k = (0.5, 0, 0). The least direct gap lies at the zone-boundary point k = (0, 0.5, 0). Here k is in the reciprocal axes of the conventional cell."]}, "run_times": {"relaxation_and_ground_state": ["The learned potential PET-MAD, first guess at the structure, which DFT may not use (12 atoms): 20 s on 4 vCPUs (AMD EPYC).", "r²SCAN+rVV10 single point, 2 runs (12 atoms, 24 k-points, spin-polarised): 5 to 9 s each on 16 vCPUs.", "r²SCAN+rVV10 relaxation, 4 runs (12 atoms): from 7 s (24 k-points, 2 steps) to 14 s (18 k-points, 9 steps) on 16 vCPUs (Intel Xeon), summing to 48 s.", "r²SCAN+rVV10 single point with band energies, 3 runs (12 atoms, 30 k-points): from 8 s (bands at 89 k-points) to 14 s (bands at 131 k-points) on 16 vCPUs (Intel Xeon), summing to 32 s.", "Together these used 26 vCPU-minutes."]}}